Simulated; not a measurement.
{"formula": "Ba3Ca2(PO4)3F", "space_group": "P6_3/m", "property": "band gap", "method": {"name": "HSE06, without phonons or spin–orbit coupling, but for the values that name the coupling", "program": "dft"}, "structure": {"cell": {"a": 9.851, "c": 7.427}, "sites": [["Ba", "6h", 0.0263, 0.2655, 0.25], ["Ca", "4f", "1/3", "2/3", 0.5043], ["P", "6h", 0.4178, 0.3827, 0.25], ["O", "6h", 0.1399, 0.6247, 0.25], ["O", "6h", 0.5465, 0.1443, 0.25], ["O", "12i", 0.0732, 0.3514, 0.5825], ["F", "2a", 0, 0, 0.25]], "relaxed_in": "r²SCAN", "starting_structure": "a calculated one from the Open Quantum Materials Database"}, "values": {"band_gap_eV": 6.94, "gap_type": "direct", "valence_top_at": "Γ", "conduction_bottom_at": "Γ", "least_direct_gap_eV": 6.94, "band_gap_with_spin_orbit_eV": 6.94}, "ground_state": {"method": "r²SCAN", "program": "dft", "energy_above_hull_meV_per_atom": 28, "band_gap_eV": 5.9, "magnetic_order": "none"}, "notes_on_the_results": {"notes": ["The valence bands are as high at M, to within 0.01 eV.", "Spin–orbit coupling doesn't change the gap in r²SCAN on this structure, and so is taken not to change HSE06's."], "on_the_method": {"known_error": "In our tests on 19 crystals other than halides to which it gave over 6 eV, HSE06 missed the measured gap, mostly an edge of absorption, by 0.65 eV on average, and was usually too narrow."}}, "run_times": {"this_property": ["HSE06 single point with band energies (42 atoms, 12 k-points, bands at 4 k-points): 41 s on 16 vCPUs (AMD EPYC).", "r²SCAN+SOC single point with band energies (42 atoms, 3×3×3 k-mesh, with a search for the band edges over many further k-points): 38 s on 16 vCPUs (AMD EPYC).", "Together these used 21 vCPU-minutes.", "Of these, the runs added for a study of the band edges with spin–orbit coupling (methods run: r²SCAN+SOC) used 10 vCPU-minutes.", "A calculation may also rest on runs that weren't added for it."]}}